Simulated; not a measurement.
{"formula": "Ca8Cu2In", "space_group": "C2/m", "property": "plasma frequency and Fermi velocity", "method": {"name": "r²SCAN", "program": "The DFT code and BoltzTraP2 26.3.1", "known_error": "In our tests on 28 metals, its plasma frequencies missed the measured ones by 13% in the median and were mostly too high, most of all in the magnets Fe and FeSn, at 1.7 and 2.6 times the measured."}, "notes": ["BoltzTraP2 interpolated the bands from 1373 irreducible k-points. The sums over the Fermi surface are at 300 K, without spin–orbit coupling. The plasma frequency is Drude's, unscreened. All electrons are taken to have one mean free path λ, which isn't calculated. Correlations that make electrons heavier are left out."], "values": {"plasma_frequency_eV": 2.3, "rms_fermi_velocity_1e5_m_per_s": 3.28, "resistivity_times_mean_free_path_1e-16_ohm_m2": 32.4, "lowest_plasma_frequency_eV": 2.11, "highest_plasma_frequency_eV": 2.43, "resistivity_times_mean_free_path_along_best_axis_1e-16_ohm_m2": 30.5, "resistivity_times_mean_free_path_along_worst_axis_1e-16_ohm_m2": 36.5}, "structure": {"cell": {"a": 9.323, "b": 13.698, "c": 5.672, "beta": 104.23}, "sites": [["Ca", "4g", 0, 0.2428, 0], ["Ca", "4i", 0.3748, 0, 0.1918], ["Ca", "8j", 0.1939, 0.1301, 0.5843], ["Cu", "4h", 0, 0.3169, 0.5], ["In", "2a", 0, 0, 0]], "relaxed_in": "r²SCAN", "starting_structure": "a calculated one from the Alexandria database"}, "ground_state": {"method": "r²SCAN", "program": "dft", "energy_above_hull_meV_per_atom": 83, "magnetic_order": "none"}, "notes_on_the_results": {"notes": ["The plasma frequency is 2.43 eV along b, 2.35 at 2° from a and 2.11 at 2° from the normal to the ab plane, with a root mean square of 2.30. On their own k-mesh, these sums have 0.60 states per eV and atom at the Fermi level.", "The resistivity times λ is 30.5 × 10⁻¹⁶ Ω m² along b, 30.9 at 11° from a and 36.5 at 11° from the normal to the ab plane, with a harmonic mean of 32.4."]}, "run_times": {"this_property": ["r²SCAN single point with band energies, 7 runs (11 atoms, 144 k-points): from 12 s (bands at 69 k-points) to 50 s (bands at 1,373 k-points) on 16 vCPUs (AMD EPYC), summing to 2.9 min.", "BoltzTraP2, band interpolation and Boltzmann transport, 4 runs (11 atoms, 8 bands): from 3 s (69 irreducible k-points) to 9 s (1,373 irreducible k-points) on 4 vCPUs (Intel Xeon), summing to 18 s.", "Together these used 47 vCPU-minutes."]}}